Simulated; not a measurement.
{"material": "amorphous SmYO₃ on GaN", "family": "amorphous insulators on GaN and silicon carbide", "design": {"channel": "GaN", "host": "Sm", "guest": "Y", "share": 0.5, "nitrogen": 0}, "what": "one periodic stack of amorphous SmYO₃ and GaN(0001), with two interfaces", "formula": "Ga120Sm20Y20H18N120O69", "method": "Quenched from the melt with the learned potential PET-MAD, and partly relaxed in r²SCAN (our DFT code) with the channel's inner planes held. The barriers use this stack's line-up, HSE06 edges for the channel, and dielectric-dependent PBE0 edges for the vibrating glass. The channel is two mirrored halves, whose backs are capped with hydrogen and face each other across a gap.", "check_against_measurements": {"summary": "Barriers for holes were compared with 18 photoemission values from three groups, mostly of simple oxides on GaN. A change of insulator within one group's values was 0.63 eV off, against 1.03 eV for predicting no change, but among the metal oxides alone it was hardly better than predicting no change. Barriers for electrons failed the same check (1.6 eV off, no better than no change), and oxynitrides, the interface's own dipole and the other properties are unchecked.", "properties": {"barrier for holes": {"bar": "missed, with an error in a change of 0.63 eV, where 0.5 was allowed and predicting no change gives 1.03", "least_change_taken_as_resolved": "0.65 eV"}}, "failed": {"barrier for electrons": "an error in a change of 1.63 eV, against a bar of 0.50 and 1.60 for predicting no change"}}, "known_limit": "Against 12 measured cases on GaN and SiC, ten of this method's conduction edges were within about 0.8 eV, as often high as low. MgO's was about 3 eV too low, and that of an oxide of Al and Ti 1.5 eV too high. So a change in the barrier for electrons between insulators was no better than predicting none. Where our DFT code holds a lanthanide's 4f shell in the core, it uses pslibrary's PAW files with an added f projector. That projector was set by agreement with VASP, so a repeat in VASP isn't wholly independent.", "caveats": ["The learned potential treated Sm as Y. DFT has Sm with its 4f shell in the core, so the edges leave out any 4f levels.", "By our own rule, a cell is partly crystallised if its cations' strongest Bragg peak is over half a perfect crystal's. Glassy ones have 0.15 to 0.4 of it, and some lie between.", "The hybrid's gaps of these glasses can miss those of real films by about 2 eV either way. Silica's is 9.9 eV against a measured 8.9 (Afanas'ev and Stesmans, 2000), and MgO's barriers on GaN are 2.3 eV for holes and 0.1 for electrons, against a measured 1.2 and 2.8 (Supardan and colleagues, 2019)."], "quench_ps": 13.8, "partly_crystallised": false, "strongest_bragg_peak_of_the_cations": 0.405, "barriers_ev": {"electrons": 1.438, "holes": 0.836}, "r2scan_gap_at_one_k_point_ev": 2.212, "largest_force_left_ev_angstrom": 0.454, "structure_from_learned_potential": {"lattice_angstrom": [[9.567, 5.524, 0.0], [-9.567, 5.524, 0.0], [0.0, 0.0, 45.795]], "sites_fractional": [["Ga", 0.006, 0.5027, 0.6122], ["Ga", 0.1732, 0.8339, 0.6154], ["Ga", 0.0028, 0.9982, 0.6141], ["Ga", 0.1726, 0.3381, 0.6024], ["Ga", 0.3412, 0.6726, 0.6124], ["Ga", 0.3385, 0.1703, 0.6151], ["Ga", 0.506, 0.5048, 0.6123], ["Ga", 0.6731, 0.8414, 0.6153], ["Ga", 0.5067, 0.0041, 0.6134], ["Ga", 0.6686, 0.3338, 0.6133], ["Ga", 0.8364, 0.6632, 0.6143], ["Ga", 0.8422, 0.1699, 0.6113], ["N", 0.1727, 0.6701, 0.5989], ["N", 0.3369, 0.0032, 0.6001], ["N", 0.1704, 0.1678, 0.5993], ["N", 0.3397, 0.5053, 0.5975], ["N", 0.5068, 0.8384, 0.5988], ["N", 0.5019, 0.3353, 0.5989], ["N", 0.6734, 0.6732, 0.5999], ["N", 0.8395, 0.0011, 0.5988], ["N", 0.6739, 0.1699, 0.5989], ["N", 0.8368, 0.4986, 0.5986], ["N", 0.0054, 0.8331, 0.6002], ["N", 0.0049, 0.3369, 0.5967], ["Ga", 0.1675, 0.6679, 0.5563], ["Ga", 0.3335, 0.9998, 0.557], ["Ga", 0.167, 0.1636, 0.5553], ["Ga", 0.3369, 0.5035, 0.5545], ["Ga", 0.5018, 0.8348, 0.5563], ["Ga", 0.5002, 0.3332, 0.5564], ["Ga", 0.6687, 0.6687, 0.5569], ["Ga", 0.8336, 0.999, 0.5563], ["Ga", 0.6669, 0.1671, 0.5562], ["Ga", 0.8332, 0.4999, 0.5562], ["Ga", 0.0008, 0.8325, 0.557], ["Ga", 0.9981, 0.3338, 0.5542], ["N", 0.0, 0.5, 0.542], ["N", 0.1667, 0.8333, 0.542], ["N", 0.0, 0.0, 0.542], ["N", 0.1667, 0.3333, 0.542], ["N", 0.3333, 0.6667, 0.542], ["N", 0.3333, 0.1667, 0.542], ["N", 0.5, 0.5, 0.542], ["N", 0.6667, 0.8333, 0.542], ["N", 0.5, 0.0, 0.542], ["N", 0.6667, 0.3333, 0.542], ["N", 0.8333, 0.6667, 0.542], ["N", 0.8333, 0.1667, 0.542], ["Ga", 0.0, 0.5, 0.4993], ["Ga", 0.1667, 0.8333, 0.4993], ["Ga", 0.0, 0.0, 0.4993], ["Ga", 0.1667, 0.3333, 0.4993], ["Ga", 0.3333, 0.6667, 0.4993], ["Ga", 0.3333, 0.1667, 0.4993], ["Ga", 0.5, 0.5, 0.4993], ["Ga", 0.6667, 0.8333, 0.4993], ["Ga", 0.5, 0.0, 0.4993], ["Ga", 0.6667, 0.3333, 0.4993], ["Ga", 0.8333, 0.6667, 0.4993], ["Ga", 0.8333, 0.1667, 0.4993], ["N", 0.1667, 0.6667, 0.4853], ["N", 0.3333, 1.0, 0.4853], ["N", 0.1667, 0.1667, 0.4853], ["N", 0.3333, 0.5, 0.4853], ["N", 0.5, 0.8333, 0.4853], ["N", 0.5, 0.3333, 0.4853], ["N", 0.6667, 0.6667, 0.4853], ["N", 0.8333, 1.0, 0.4853], ["N", 0.6667, 0.1667, 0.4853], ["N", 0.8333, 0.5, 0.4853], ["N", 0.0, 0.8333, 0.4853], ["N", 1.0, 0.3333, 0.4853], ["Ga", 0.1667, 0.6667, 0.4425], ["Ga", 0.3333, 1.0, 0.4425], ["Ga", 0.1667, 0.1667, 0.4425], ["Ga", 0.3333, 0.5, 0.4425], ["Ga", 0.5, 0.8333, 0.4425], ["Ga", 0.5, 0.3333, 0.4425], ["Ga", 0.6667, 0.6667, 0.4425], ["Ga", 0.8333, 1.0, 0.4425], ["Ga", 0.6667, 0.1667, 0.4425], ["Ga", 0.8333, 0.5, 0.4425], ["Ga", 0.0, 0.8333, 0.4425], ["Ga", 1.0, 0.3333, 0.4425], ["N", 0.0, 0.5, 0.4286], ["N", 0.1667, 0.8333, 0.4286], ["N", 0.0, 0.0, 0.4286], ["N", 0.1667, 0.3333, 0.4286], ["N", 0.3333, 0.6667, 0.4286], ["N", 0.3333, 0.1667, 0.4286], ["N", 0.5, 0.5, 0.4286], ["N", 0.6667, 0.8333, 0.4286], ["N", 0.5, 0.0, 0.4286], ["N", 0.6667, 0.3333, 0.4286], ["N", 0.8333, 0.6667, 0.4286], ["N", 0.8333, 0.1667, 0.4286], ["Ga", 0.0, 0.5, 0.3858], ["Ga", 0.1667, 0.8333, 0.3858], ["Ga", 0.0, 0.0, 0.3858], ["Ga", 0.1667, 0.3333, 0.3858], ["Ga", 0.3333, 0.6667, 0.3858], ["Ga", 0.3333, 0.1667, 0.3858], ["Ga", 0.5, 0.5, 0.3858], ["Ga", 0.6667, 0.8333, 0.3858], ["Ga", 0.5, 0.0, 0.3858], ["Ga", 0.6667, 0.3333, 0.3858], ["Ga", 0.8333, 0.6667, 0.3858], ["Ga", 0.8333, 0.1667, 0.3858], ["N", 0.1667, 0.6667, 0.3719], ["N", 0.3333, 1.0, 0.3719], ["N", 0.1667, 0.1667, 0.3719], ["N", 0.3333, 0.5, 0.3719], ["N", 0.5, 0.8333, 0.3719], ["N", 0.5, 0.3333, 0.3719], ["N", 0.6667, 0.6667, 0.3719], ["N", 0.8333, 1.0, 0.3719], ["N", 0.6667, 0.1667, 0.3719], ["N", 0.8333, 0.5, 0.3719], ["N", 0.0, 0.8333, 0.3719], ["N", 1.0, 0.3333, 0.3719], ["H", 0.3333, 1.0, 0.3496], ["H", 0.1667, 0.1667, 0.3496], ["H", 0.3333, 0.5, 0.3496], ["H", 0.5, 0.8333, 0.3496], ["H", 0.6667, 0.6667, 0.3496], ["H", 0.6667, 0.1667, 0.3496], ["H", 0.8333, 0.5, 0.3496], ["H", 0.0, 0.8333, 0.3496], ["H", 1.0, 0.3333, 0.3496], ["Ga", 0.988, 0.4967, 0.9984], ["Ga", 0.166, 0.8304, 0.9979], ["Ga", 0.0046, 0.9951, 0.9998], ["Ga", 0.1636, 0.3367, 0.9982], ["Ga", 0.3381, 0.6654, 0.9969], ["Ga", 0.3316, 0.1706, 0.0118], ["Ga", 0.5003, 0.5014, 0.9978], ["Ga", 0.6717, 0.8407, 0.0015], ["Ga", 0.5029, 0.9948, 0.0003], ["Ga", 0.653, 0.3188, 0.001], ["Ga", 0.8287, 0.6639, 0.0006], ["Ga", 0.8341, 0.1677, 0.9999], ["N", 0.1656, 0.663, 0.0113], ["N", 0.333, 0.0008, 0.0135], ["N", 0.1631, 0.1692, 0.0143], ["N", 0.3326, 0.498, 0.0128], ["N", 0.4986, 0.8298, 0.0148], ["N", 0.4986, 0.338, 0.0159], ["N", 0.6637, 0.6678, 0.0139], ["N", 0.8425, 0.0045, 0.0146], ["N", 0.6651, 0.161, 0.015], ["N", 0.8212, 0.492, 0.0142], ["N", 0.0013, 0.8284, 0.0142], ["N", 0.9994, 0.3364, 0.0136], ["Ga", 0.1668, 0.6654, 0.0552], ["Ga", 0.3333, 0.9966, 0.0575], ["Ga", 0.1624, 0.1672, 0.0578], ["Ga", 0.3336, 0.5002, 0.0556], ["Ga", 0.4994, 0.8319, 0.0568], ["Ga", 0.5035, 0.3378, 0.0584], ["Ga", 0.6662, 0.6668, 0.0564], ["Ga", 0.8344, 0.0009, 0.0568], ["Ga", 0.667, 0.1659, 0.057], ["Ga", 0.8326, 0.4993, 0.0565], ["Ga", 0.0003, 0.8324, 0.0566], ["Ga", 0.9999, 0.3342, 0.0561], ["N", 0.0, 0.5, 0.0707], ["N", 0.1667, 0.8333, 0.0707], ["N", 0.0, 0.0, 0.0707], ["N", 0.1667, 0.3333, 0.0707], ["N", 0.3333, 0.6667, 0.0707], ["N", 0.3333, 0.1667, 0.0707], ["N", 0.5, 0.5, 0.0707], ["N", 0.6667, 0.8333, 0.0707], ["N", 0.5, 0.0, 0.0707], ["N", 0.6667, 0.3333, 0.0707], ["N", 0.8333, 0.6667, 0.0707], ["N", 0.8333, 0.1667, 0.0707], ["Ga", 0.0, 0.5, 0.1134], ["Ga", 0.1667, 0.8333, 0.1134], ["Ga", 0.0, 0.0, 0.1134], ["Ga", 0.1667, 0.3333, 0.1134], ["Ga", 0.3333, 0.6667, 0.1134], ["Ga", 0.3333, 0.1667, 0.1134], ["Ga", 0.5, 0.5, 0.1134], ["Ga", 0.6667, 0.8333, 0.1134], ["Ga", 0.5, 0.0, 0.1134], ["Ga", 0.6667, 0.3333, 0.1134], ["Ga", 0.8333, 0.6667, 0.1134], ["Ga", 0.8333, 0.1667, 0.1134], ["N", 0.1667, 0.6667, 0.1274], ["N", 0.3333, 1.0, 0.1274], ["N", 0.1667, 0.1667, 0.1274], ["N", 0.3333, 0.5, 0.1274], ["N", 0.5, 0.8333, 0.1274], ["N", 0.5, 0.3333, 0.1274], ["N", 0.6667, 0.6667, 0.1274], ["N", 0.8333, 1.0, 0.1274], ["N", 0.6667, 0.1667, 0.1274], ["N", 0.8333, 0.5, 0.1274], ["N", 0.0, 0.8333, 0.1274], ["N", 1.0, 0.3333, 0.1274], ["Ga", 0.1667, 0.6667, 0.1701], ["Ga", 0.3333, 1.0, 0.1701], ["Ga", 0.1667, 0.1667, 0.1701], ["Ga", 0.3333, 0.5, 0.1701], ["Ga", 0.5, 0.8333, 0.1701], ["Ga", 0.5, 0.3333, 0.1701], ["Ga", 0.6667, 0.6667, 0.1701], ["Ga", 0.8333, 1.0, 0.1701], ["Ga", 0.6667, 0.1667, 0.1701], ["Ga", 0.8333, 0.5, 0.1701], ["Ga", 0.0, 0.8333, 0.1701], ["Ga", 1.0, 0.3333, 0.1701], ["N", 0.0, 0.5, 0.1841], ["N", 0.1667, 0.8333, 0.1841], ["N", 0.0, 0.0, 0.1841], ["N", 0.1667, 0.3333, 0.1841], ["N", 0.3333, 0.6667, 0.1841], ["N", 0.3333, 0.1667, 0.1841], ["N", 0.5, 0.5, 0.1841], ["N", 0.6667, 0.8333, 0.1841], ["N", 0.5, 0.0, 0.1841], ["N", 0.6667, 0.3333, 0.1841], ["N", 0.8333, 0.6667, 0.1841], ["N", 0.8333, 0.1667, 0.1841], ["Ga", 0.0, 0.5, 0.2269], ["Ga", 0.1667, 0.8333, 0.2269], ["Ga", 0.0, 0.0, 0.2269], ["Ga", 0.1667, 0.3333, 0.2269], ["Ga", 0.3333, 0.6667, 0.2269], ["Ga", 0.3333, 0.1667, 0.2269], ["Ga", 0.5, 0.5, 0.2269], ["Ga", 0.6667, 0.8333, 0.2269], ["Ga", 0.5, 0.0, 0.2269], ["Ga", 0.6667, 0.3333, 0.2269], ["Ga", 0.8333, 0.6667, 0.2269], ["Ga", 0.8333, 0.1667, 0.2269], ["N", 0.1667, 0.6667, 0.2408], ["N", 0.3333, 1.0, 0.2408], ["N", 0.1667, 0.1667, 0.2408], ["N", 0.3333, 0.5, 0.2408], ["N", 0.5, 0.8333, 0.2408], ["N", 0.5, 0.3333, 0.2408], ["N", 0.6667, 0.6667, 0.2408], ["N", 0.8333, 1.0, 0.2408], ["N", 0.6667, 0.1667, 0.2408], ["N", 0.8333, 0.5, 0.2408], ["N", 0.0, 0.8333, 0.2408], ["N", 1.0, 0.3333, 0.2408], ["H", 0.3333, 1.0, 0.2631], ["H", 0.1667, 0.1667, 0.2631], ["H", 0.3333, 0.5, 0.2631], ["H", 0.5, 0.8333, 0.2631], ["H", 0.6667, 0.6667, 0.2631], ["H", 0.6667, 0.1667, 0.2631], ["H", 0.8333, 0.5, 0.2631], ["H", 0.0, 0.8333, 0.2631], ["H", 1.0, 0.3333, 0.2631], ["Y", 0.1873, 0.6187, 0.6814], ["Sm", 0.0765, 0.6441, 0.8695], ["O", 0.7756, 0.7579, 0.8341], ["O", 0.5828, 0.2674, 0.9629], ["O", 0.0609, 0.5103, 0.7639], ["O", 0.6748, 0.867, 0.6557], ["Sm", 0.6922, 0.6044, 0.7391], ["O", 0.9846, 0.2562, 0.8159], ["O", 0.1482, 0.0169, 0.8356], ["O", 0.1739, 0.3543, 0.8899], ["Sm", 0.4828, 0.8512, 0.7502], ["O", 0.8483, 0.6442, 0.6537], ["O", 0.3393, 0.1777, 0.6556], ["Sm", 0.6252, 0.2243, 0.7366], ["O", 0.4758, 0.6961, 0.8398], ["Y", 0.3658, 0.0889, 0.947], ["O", 0.1607, 0.9363, 0.7161], ["O", 0.8088, 0.2724, 0.7045], ["O", 0.5382, 0.0127, 0.7154], ["Sm", 0.3135, 0.4966, 0.7402], ["Y", 0.5241, 0.6831, 0.6797], ["O", 0.432, 0.1911, 0.7115], ["Y", 0.684, 0.2934, 0.8607], ["Y", 0.0849, 0.7308, 0.7491], ["Sm", 0.5351, 0.3564, 0.8094], ["O", 0.0209, 0.4864, 0.6516], ["O", 0.4494, 0.1799, 0.7739], ["Sm", 0.9693, 0.3028, 0.7365], ["O", 0.4859, 0.5137, 0.714], ["O", 0.0384, 0.9922, 0.9601], ["O", 0.9035, 0.7433, 0.7644], ["O", 0.7184, 0.2936, 0.9085], ["O", 0.0242, 0.0093, 0.6542], ["Y", 0.9729, 0.2615, 0.8639], ["O", 0.6588, 0.3367, 0.6533], ["O", 0.8613, 0.6055, 0.8994], ["O", 0.8113, 0.7795, 0.7087], ["O", 0.5491, 0.914, 0.803], ["Sm", 0.7598, 0.1025, 0.8038], ["O", 0.5349, 0.8555, 0.9057], ["O", 0.3134, 0.8511, 0.8456], ["O", 0.8813, 0.1813, 0.6507], ["O", 0.6984, 0.8824, 0.9626], ["Sm", 0.7412, 0.4555, 0.9379], ["Sm", 0.5099, 0.3648, 0.6805], ["O", 0.492, 0.5504, 0.8969], ["Sm", 0.0168, 0.3797, 0.9299], ["O", 0.3702, 0.6968, 0.7143], ["Sm", 0.959, 0.4536, 0.8087], ["Y", 0.2938, 0.6984, 0.8099], ["O", 0.4325, 0.0291, 0.9079], ["O", 0.3245, 0.3332, 0.823], ["O", 0.6915, 0.433, 0.7158], ["Y", 0.969, 0.8348, 0.8107], ["Y", 0.3381, 0.4817, 0.8561], ["O", 0.8048, 0.8238, 0.9118], ["Sm", 0.9881, 0.8224, 0.6803], ["Sm", 0.8871, 0.0208, 0.9373], ["O", 0.1476, 0.4083, 0.7026], ["Y", 0.3264, 0.0056, 0.8063], ["O", 0.6625, 0.8128, 0.7533], ["Sm", 0.8452, 0.4619, 0.6794], ["Sm", 0.7028, 0.0619, 0.6797], ["O", 0.1533, 0.5914, 0.9086], ["Sm", 0.9846, 0.7912, 0.9293], ["Y", 0.5773, 0.7106, 0.9337], ["O", 0.4962, 0.5132, 0.652], ["O", 0.6147, 0.4462, 0.8527], ["Y", 0.3564, 0.0107, 0.6813], ["O", 0.834, 0.1742, 0.9602], ["O", 0.7756, 0.181, 0.7606], ["O", 0.5211, 0.0214, 0.6534], ["O", 0.5977, 0.5379, 0.7825], ["O", 0.3568, 0.6693, 0.652], ["O", 0.9369, 0.4776, 0.9594], ["Y", 0.2866, 0.0461, 0.8748], ["O", 0.0215, 0.6406, 0.7054], ["O", 0.1471, 0.9997, 0.7792], ["Y", 0.3236, 0.3783, 0.925], ["O", 0.2911, 0.8379, 0.7727], ["O", 0.1802, 0.2683, 0.7566], ["O", 0.8232, 0.6593, 0.961], ["O", 0.1459, 0.8435, 0.8958], ["Y", 0.1263, 0.1776, 0.8029], ["Y", 0.6501, 0.0909, 0.9266], ["O", 0.1555, 0.3365, 0.9577], ["O", 0.507, 0.4939, 0.9576], ["O", 0.1915, 0.8538, 0.9577], ["O", 0.8874, 0.9891, 0.793], ["O", 0.9171, 0.4191, 0.86], ["O", 0.3963, 0.642, 0.7763], ["O", 0.0426, 0.68, 0.8187], ["O", 0.1849, 0.8283, 0.6564], ["O", 0.4836, 0.9806, 0.9608], ["O", 0.7263, 0.1053, 0.8534], ["Sm", 0.8851, 0.9338, 0.745], ["O", 0.7338, 0.3221, 0.8106], ["Y", 0.3161, 0.7904, 0.9265], ["Y", 0.5267, 0.9049, 0.8579], ["Y", 0.6149, 0.7314, 0.8004], ["O", 0.463, 0.1452, 0.8419], ["O", 0.89, 0.1688, 0.9065], ["O", 0.3007, 0.1818, 0.9138], ["Y", 0.7116, 0.6457, 0.8741], ["Sm", 0.0565, 0.2044, 0.6743], ["Sm", 0.2685, 0.1293, 0.7433], ["O", 0.3742, 0.6721, 0.9574], ["O", 0.9381, 0.1044, 0.712], ["O", 0.1739, 0.5249, 0.8387]]}, "structure_after_r2scan": {"lattice_angstrom": [[9.567, 5.524, 0.0], [-9.567, 5.524, 0.0], [0.0, 0.0, 45.795]], "sites_fractional": [["Ga", 0.0079, 0.5013, 0.6125], ["Ga", 0.1706, 0.8326, 0.6156], ["Ga", 0.0012, 0.9986, 0.6132], ["Ga", 0.1721, 0.3376, 0.6019], ["Ga", 0.3395, 0.6717, 0.6131], ["Ga", 0.3365, 0.1684, 0.6145], ["Ga", 0.5049, 0.5048, 0.6115], ["Ga", 0.6708, 0.8385, 0.6142], ["Ga", 0.5034, 0.0015, 0.6134], ["Ga", 0.6678, 0.3317, 0.6124], ["Ga", 0.8347, 0.6612, 0.6142], ["Ga", 0.8367, 0.1675, 0.6113], ["N", 0.1719, 0.6697, 0.5989], ["N", 0.3346, 0.0013, 0.5998], ["N", 0.17, 0.1675, 0.5986], ["N", 0.3383, 0.5054, 0.5972], ["N", 0.5044, 0.8364, 0.5985], ["N", 0.5011, 0.3347, 0.5987], ["N", 0.6731, 0.6716, 0.5992], ["N", 0.8375, 0.0011, 0.5984], ["N", 0.6698, 0.1668, 0.5983], ["N", 0.838, 0.4974, 0.5987], ["N", 0.0033, 0.8321, 0.6001], ["N", 0.0028, 0.3341, 0.5968], ["Ga", 0.1676, 0.668, 0.5566], ["Ga", 0.3332, 0.9993, 0.5571], ["Ga", 0.1671, 0.1635, 0.5552], ["Ga", 0.3369, 0.504, 0.5546], ["Ga", 0.5012, 0.8345, 0.5564], ["Ga", 0.5, 0.333, 0.5564], ["Ga", 0.6688, 0.6686, 0.5567], ["Ga", 0.8332, 0.9992, 0.5562], ["Ga", 0.6662, 0.1663, 0.5561], ["Ga", 0.8336, 0.4999, 0.5564], ["Ga", 0.0006, 0.8321, 0.5572], ["Ga", 0.9975, 0.3335, 0.5544], ["N", 0.0, 0.5, 0.542], ["N", 0.1667, 0.8333, 0.542], ["N", 0.0, 0.0, 0.542], ["N", 0.1667, 0.3333, 0.542], ["N", 0.3333, 0.6667, 0.542], ["N", 0.3333, 0.1667, 0.542], ["N", 0.5, 0.5, 0.542], ["N", 0.6667, 0.8333, 0.542], ["N", 0.5, 0.0, 0.542], ["N", 0.6667, 0.3333, 0.542], ["N", 0.8333, 0.6667, 0.542], ["N", 0.8333, 0.1667, 0.542], ["Ga", 0.0, 0.5, 0.4993], ["Ga", 0.1667, 0.8333, 0.4993], ["Ga", 0.0, 0.0, 0.4993], ["Ga", 0.1667, 0.3333, 0.4993], ["Ga", 0.3333, 0.6667, 0.4993], ["Ga", 0.3333, 0.1667, 0.4993], ["Ga", 0.5, 0.5, 0.4993], ["Ga", 0.6667, 0.8333, 0.4993], ["Ga", 0.5, 0.0, 0.4993], ["Ga", 0.6667, 0.3333, 0.4993], ["Ga", 0.8333, 0.6667, 0.4993], ["Ga", 0.8333, 0.1667, 0.4993], ["N", 0.1667, 0.6667, 0.4853], ["N", 0.3333, 1.0, 0.4853], ["N", 0.1667, 0.1667, 0.4853], ["N", 0.3333, 0.5, 0.4853], ["N", 0.5, 0.8333, 0.4853], ["N", 0.5, 0.3333, 0.4853], ["N", 0.6667, 0.6667, 0.4853], ["N", 0.8333, 1.0, 0.4853], ["N", 0.6667, 0.1667, 0.4853], ["N", 0.8333, 0.5, 0.4853], ["N", 0.0, 0.8333, 0.4853], ["N", 1.0, 0.3333, 0.4853], ["Ga", 0.1667, 0.6667, 0.4425], ["Ga", 0.3333, 1.0, 0.4425], ["Ga", 0.1667, 0.1667, 0.4425], ["Ga", 0.3333, 0.5, 0.4425], ["Ga", 0.5, 0.8333, 0.4425], ["Ga", 0.5, 0.3333, 0.4425], ["Ga", 0.6667, 0.6667, 0.4425], ["Ga", 0.8333, 1.0, 0.4425], ["Ga", 0.6667, 0.1667, 0.4425], ["Ga", 0.8333, 0.5, 0.4425], ["Ga", 0.0, 0.8333, 0.4425], ["Ga", 1.0, 0.3333, 0.4425], ["N", 0.0, 0.5, 0.4286], ["N", 0.1667, 0.8333, 0.4286], ["N", 0.0, 0.0, 0.4286], ["N", 0.1667, 0.3333, 0.4286], ["N", 0.3333, 0.6667, 0.4286], ["N", 0.3333, 0.1667, 0.4286], ["N", 0.5, 0.5, 0.4286], ["N", 0.6667, 0.8333, 0.4286], ["N", 0.5, 0.0, 0.4286], ["N", 0.6667, 0.3333, 0.4286], ["N", 0.8333, 0.6667, 0.4286], ["N", 0.8333, 0.1667, 0.4286], ["Ga", 0.0, 0.5, 0.3858], ["Ga", 0.1667, 0.8333, 0.3858], ["Ga", 0.0, 0.0, 0.3858], ["Ga", 0.1667, 0.3333, 0.3858], ["Ga", 0.3333, 0.6667, 0.3858], ["Ga", 0.3333, 0.1667, 0.3858], ["Ga", 0.5, 0.5, 0.3858], ["Ga", 0.6667, 0.8333, 0.3858], ["Ga", 0.5, 0.0, 0.3858], ["Ga", 0.6667, 0.3333, 0.3858], ["Ga", 0.8333, 0.6667, 0.3858], ["Ga", 0.8333, 0.1667, 0.3858], ["N", 0.1667, 0.6667, 0.3719], ["N", 0.3333, 1.0, 0.3719], ["N", 0.1667, 0.1667, 0.3719], ["N", 0.3333, 0.5, 0.3719], ["N", 0.5, 0.8333, 0.3719], ["N", 0.5, 0.3333, 0.3719], ["N", 0.6667, 0.6667, 0.3719], ["N", 0.8333, 1.0, 0.3719], ["N", 0.6667, 0.1667, 0.3719], ["N", 0.8333, 0.5, 0.3719], ["N", 0.0, 0.8333, 0.3719], ["N", 1.0, 0.3333, 0.3719], ["H", 0.3333, 1.0, 0.3496], ["H", 0.1667, 0.1667, 0.3496], ["H", 0.3333, 0.5, 0.3496], ["H", 0.5, 0.8333, 0.3496], ["H", 0.6667, 0.6667, 0.3496], ["H", 0.6667, 0.1667, 0.3496], ["H", 0.8333, 0.5, 0.3496], ["H", 0.0, 0.8333, 0.3496], ["H", 1.0, 0.3333, 0.3496], ["Ga", 0.9824, 0.4974, 0.9987], ["Ga", 0.1667, 0.8294, 0.9988], ["Ga", 0.0068, 0.9947, 0.9994], ["Ga", 0.1611, 0.3351, 0.999], ["Ga", 0.3366, 0.6629, 0.9979], ["Ga", 0.3346, 0.172, 0.0099], ["Ga", 0.4966, 0.4994, 0.9989], ["Ga", 0.6714, 0.8429, 0.0006], ["Ga", 0.501, 0.9951, 0.9997], ["Ga", 0.6469, 0.3153, 0.0029], ["Ga", 0.8213, 0.6625, 0.0007], ["Ga", 0.833, 0.166, 0.9992], ["N", 0.1638, 0.6609, 0.0119], ["N", 0.3322, 0.0004, 0.0136], ["N", 0.1644, 0.1685, 0.0142], ["N", 0.3298, 0.4961, 0.0136], ["N", 0.4981, 0.8306, 0.0145], ["N", 0.4968, 0.3397, 0.0175], ["N", 0.6588, 0.6691, 0.0143], ["N", 0.8435, 0.0043, 0.0141], ["N", 0.6645, 0.1591, 0.015], ["N", 0.816, 0.4916, 0.0146], ["N", 0.9986, 0.825, 0.0138], ["N", 0.996, 0.3367, 0.0134], ["Ga", 0.1666, 0.6649, 0.0554], ["Ga", 0.3333, 0.9973, 0.0573], ["Ga", 0.1633, 0.1672, 0.0575], ["Ga", 0.3332, 0.4998, 0.056], ["Ga", 0.4996, 0.8321, 0.0565], ["Ga", 0.5021, 0.3371, 0.059], ["Ga", 0.6652, 0.667, 0.0565], ["Ga", 0.8347, 0.0009, 0.0564], ["Ga", 0.667, 0.1652, 0.057], ["Ga", 0.8318, 0.4995, 0.0567], ["Ga", 0.9997, 0.8319, 0.0564], ["Ga", 0.9991, 0.3341, 0.056], ["N", 0.0, 0.5, 0.0707], ["N", 0.1667, 0.8333, 0.0707], ["N", 0.0, 0.0, 0.0707], ["N", 0.1667, 0.3333, 0.0707], ["N", 0.3333, 0.6667, 0.0707], ["N", 0.3333, 0.1667, 0.0707], ["N", 0.5, 0.5, 0.0707], ["N", 0.6667, 0.8333, 0.0707], ["N", 0.5, 0.0, 0.0707], ["N", 0.6667, 0.3333, 0.0707], ["N", 0.8333, 0.6667, 0.0707], ["N", 0.8333, 0.1667, 0.0707], ["Ga", 0.0, 0.5, 0.1134], ["Ga", 0.1667, 0.8333, 0.1134], ["Ga", 0.0, 0.0, 0.1134], ["Ga", 0.1667, 0.3333, 0.1134], ["Ga", 0.3333, 0.6667, 0.1134], ["Ga", 0.3333, 0.1667, 0.1134], ["Ga", 0.5, 0.5, 0.1134], ["Ga", 0.6667, 0.8333, 0.1134], ["Ga", 0.5, 0.0, 0.1134], ["Ga", 0.6667, 0.3333, 0.1134], ["Ga", 0.8333, 0.6667, 0.1134], ["Ga", 0.8333, 0.1667, 0.1134], ["N", 0.1667, 0.6667, 0.1274], ["N", 0.3333, 1.0, 0.1274], ["N", 0.1667, 0.1667, 0.1274], ["N", 0.3333, 0.5, 0.1274], ["N", 0.5, 0.8333, 0.1274], ["N", 0.5, 0.3333, 0.1274], ["N", 0.6667, 0.6667, 0.1274], ["N", 0.8333, 1.0, 0.1274], ["N", 0.6667, 0.1667, 0.1274], ["N", 0.8333, 0.5, 0.1274], ["N", 0.0, 0.8333, 0.1274], ["N", 1.0, 0.3333, 0.1274], ["Ga", 0.1667, 0.6667, 0.1701], ["Ga", 0.3333, 1.0, 0.1701], ["Ga", 0.1667, 0.1667, 0.1701], ["Ga", 0.3333, 0.5, 0.1701], ["Ga", 0.5, 0.8333, 0.1701], ["Ga", 0.5, 0.3333, 0.1701], ["Ga", 0.6667, 0.6667, 0.1701], ["Ga", 0.8333, 1.0, 0.1701], ["Ga", 0.6667, 0.1667, 0.1701], ["Ga", 0.8333, 0.5, 0.1701], ["Ga", 0.0, 0.8333, 0.1701], ["Ga", 1.0, 0.3333, 0.1701], ["N", 0.0, 0.5, 0.1841], ["N", 0.1667, 0.8333, 0.1841], ["N", 0.0, 0.0, 0.1841], ["N", 0.1667, 0.3333, 0.1841], ["N", 0.3333, 0.6667, 0.1841], ["N", 0.3333, 0.1667, 0.1841], ["N", 0.5, 0.5, 0.1841], ["N", 0.6667, 0.8333, 0.1841], ["N", 0.5, 0.0, 0.1841], ["N", 0.6667, 0.3333, 0.1841], ["N", 0.8333, 0.6667, 0.1841], ["N", 0.8333, 0.1667, 0.1841], ["Ga", 0.0, 0.5, 0.2269], ["Ga", 0.1667, 0.8333, 0.2269], ["Ga", 0.0, 0.0, 0.2269], ["Ga", 0.1667, 0.3333, 0.2269], ["Ga", 0.3333, 0.6667, 0.2269], ["Ga", 0.3333, 0.1667, 0.2269], ["Ga", 0.5, 0.5, 0.2269], ["Ga", 0.6667, 0.8333, 0.2269], ["Ga", 0.5, 0.0, 0.2269], ["Ga", 0.6667, 0.3333, 0.2269], ["Ga", 0.8333, 0.6667, 0.2269], ["Ga", 0.8333, 0.1667, 0.2269], ["N", 0.1667, 0.6667, 0.2408], ["N", 0.3333, 1.0, 0.2408], ["N", 0.1667, 0.1667, 0.2408], ["N", 0.3333, 0.5, 0.2408], ["N", 0.5, 0.8333, 0.2408], ["N", 0.5, 0.3333, 0.2408], ["N", 0.6667, 0.6667, 0.2408], ["N", 0.8333, 1.0, 0.2408], ["N", 0.6667, 0.1667, 0.2408], ["N", 0.8333, 0.5, 0.2408], ["N", 0.0, 0.8333, 0.2408], ["N", 1.0, 0.3333, 0.2408], ["H", 0.3333, 1.0, 0.2631], ["H", 0.1667, 0.1667, 0.2631], ["H", 0.3333, 0.5, 0.2631], ["H", 0.5, 0.8333, 0.2631], ["H", 0.6667, 0.6667, 0.2631], ["H", 0.6667, 0.1667, 0.2631], ["H", 0.8333, 0.5, 0.2631], ["H", 0.0, 0.8333, 0.2631], ["H", 1.0, 0.3333, 0.2631], ["Y", 0.189, 0.6282, 0.683], ["Sm", 0.055, 0.6456, 0.869], ["O", 0.7495, 0.7316, 0.8328], ["O", 0.5469, 0.249, 0.9674], ["O", 0.0418, 0.5095, 0.7635], ["O", 0.6718, 0.8602, 0.654], ["Sm", 0.6801, 0.5976, 0.74], ["O", 0.9676, 0.2576, 0.8152], ["O", 0.1339, 0.0137, 0.8346], ["O", 0.1611, 0.3638, 0.8936], ["Sm", 0.475, 0.8577, 0.7522], ["O", 0.8401, 0.6384, 0.6535], ["O", 0.3312, 0.1729, 0.6547], ["Sm", 0.6111, 0.2175, 0.7399], ["O", 0.4511, 0.6881, 0.8428], ["Y", 0.3551, 0.0735, 0.9451], ["O", 0.1533, 0.9261, 0.7155], ["O", 0.7992, 0.2594, 0.7075], ["O", 0.5122, 0.0079, 0.7143], ["Sm", 0.3138, 0.4966, 0.7425], ["Y", 0.5243, 0.6815, 0.6801], ["O", 0.4203, 0.1885, 0.7122], ["Y", 0.6559, 0.276, 0.866], ["Y", 0.0724, 0.7327, 0.7493], ["Sm", 0.5104, 0.3398, 0.8097], ["O", 0.0349, 0.484, 0.6514], ["O", 0.4162, 0.1617, 0.7743], ["Sm", 0.9667, 0.2942, 0.7393], ["O", 0.4755, 0.5059, 0.7124], ["O", 0.0534, 0.9897, 0.9606], ["O", 0.8866, 0.7399, 0.7647], ["O", 0.6766, 0.2651, 0.9123], ["O", 0.0175, 0.015, 0.6528], ["Y", 0.964, 0.2719, 0.8633], ["O", 0.6583, 0.3275, 0.6521], ["O", 0.8324, 0.5761, 0.9], ["O", 0.7702, 0.7805, 0.7075], ["O", 0.5217, 0.9013, 0.8067], ["Sm", 0.7371, 0.0926, 0.8044], ["O", 0.5312, 0.8407, 0.9064], ["O", 0.2851, 0.8414, 0.8483], ["O", 0.8644, 0.1862, 0.6509], ["O", 0.6998, 0.8874, 0.9614], ["Sm", 0.6944, 0.439, 0.9396], ["Sm", 0.5084, 0.3619, 0.6794], ["O", 0.4837, 0.5385, 0.8984], ["Sm", 0.002, 0.3758, 0.9314], ["O", 0.37, 0.6975, 0.7148], ["Sm", 0.933, 0.4519, 0.807], ["Y", 0.2697, 0.6907, 0.8121], ["O", 0.4089, 0.9971, 0.9061], ["O", 0.3007, 0.3248, 0.8267], ["O", 0.6854, 0.4247, 0.716], ["Y", 0.9476, 0.831, 0.8104], ["Y", 0.3213, 0.4774, 0.8587], ["O", 0.7916, 0.8052, 0.9112], ["Sm", 0.9689, 0.8261, 0.681], ["Sm", 0.8977, 0.0099, 0.9339], ["O", 0.1379, 0.4149, 0.7048], ["Y", 0.2986, 0.9922, 0.806], ["O", 0.6346, 0.7863, 0.7571], ["Sm", 0.8475, 0.4497, 0.6798], ["Sm", 0.6906, 0.0484, 0.6813], ["O", 0.1247, 0.6091, 0.913], ["Sm", 0.9831, 0.7479, 0.9324], ["Y", 0.5847, 0.7011, 0.9354], ["O", 0.4932, 0.5164, 0.6507], ["O", 0.6066, 0.435, 0.8527], ["Y", 0.3471, 0.0069, 0.6817], ["O", 0.8322, 0.173, 0.9595], ["O", 0.7443, 0.0903, 0.755], ["O", 0.5112, 0.0146, 0.6532], ["O", 0.547, 0.5151, 0.7805], ["O", 0.3535, 0.6702, 0.6526], ["O", 0.9226, 0.4906, 0.9601], ["Y", 0.266, 0.0352, 0.874], ["O", 0.0133, 0.6421, 0.7055], ["O", 0.1217, 0.9874, 0.7783], ["Y", 0.3144, 0.3722, 0.9265], ["O", 0.2719, 0.8293, 0.7741], ["O", 0.1558, 0.2662, 0.7598], ["O", 0.7897, 0.6585, 0.9616], ["O", 0.0977, 0.8495, 0.8925], ["Y", 0.1066, 0.1707, 0.8045], ["Y", 0.6475, 0.0684, 0.9265], ["O", 0.1489, 0.3328, 0.9588], ["O", 0.499, 0.4802, 0.9585], ["O", 0.196, 0.842, 0.9585], ["O", 0.8753, 0.9853, 0.7971], ["O", 0.8826, 0.4082, 0.8586], ["O", 0.3716, 0.6368, 0.7798], ["O", 0.0323, 0.6838, 0.8173], ["O", 0.1772, 0.8262, 0.6562], ["O", 0.4824, 0.9744, 0.9602], ["O", 0.7041, 0.1019, 0.8555], ["Sm", 0.8538, 0.9391, 0.7472], ["O", 0.7102, 0.2984, 0.7978], ["Y", 0.3232, 0.7784, 0.9287], ["Y", 0.5019, 0.9012, 0.8596], ["Y", 0.5804, 0.7095, 0.8025], ["O", 0.4494, 0.1324, 0.8417], ["O", 0.8796, 0.1647, 0.905], ["O", 0.3046, 0.1835, 0.9128], ["Y", 0.6987, 0.6358, 0.8745], ["Sm", 0.0595, 0.225, 0.6718], ["Sm", 0.2394, 0.1246, 0.7414], ["O", 0.3749, 0.6595, 0.9586], ["O", 0.9626, 0.1079, 0.711], ["O", 0.1506, 0.5144, 0.8424]]}, "definitions": "The barrier for holes is the channel's valence edge less the insulator's, and that for electrons is the insulator's conduction edge less the channel's. By our own rule, the glass's valence edge passes over one filled level for every 20 anions, which in oxides usually puts it 0.2 to 0.7 eV under the highest, and with nitrogen can put it further. Its conduction edge passes over up to as many empty levels that are spread over fewer than ten atoms.", "run_times": ["r²SCAN and HSE06 on the channel's crystal in our DFT code (4 atoms): 11 s on 16 vCPUs (Intel Xeon).", "melt, quench and vibrations of the glass with PET-MAD, 6 runs (95 atoms): 977 to 1,296 s each on 4 vCPUs (AMD EPYC, Intel Xeon).", "r²SCAN relaxation of the glass in our DFT code, 6 runs (95 atoms): 99 to 874 s each on 16 vCPUs (AMD EPYC, Intel Xeon).", "levels of the glass in our DFT code, once with HSE06 and twice with dielectric-dependent PBE0, 6 runs (95 atoms): 330 to 660 s each on 16 vCPUs (Intel Xeon).", "melt and quench of the insulator on the channel with PET-MAD, 10 runs (277 atoms): 821 to 1,346 s each on 16 vCPUs (AMD EPYC).", "r²SCAN relaxation of the stack in our DFT code, 10 runs (367 atoms): 501 to 1,569 s each on 16 vCPUs (AMD EPYC, Intel Xeon)."]}